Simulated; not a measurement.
{"material": "amorphous SiO₂/largely crystalline HfO₂ with an oxide layer of 75% Al and 25% Sr", "family": "dipole layers between amorphous silica and largely crystalline hafnia", "design": {"dopant": "Al", "codopant": "Sr", "share": 25}, "added_cations_1e14_per_cm2": {"Al": 5.44, "Sr": 1.81}, "method": "Learned potentials made this structure. NEP89 quenched the two films, and PET-MAD relaxed them, and then, with every mass set to 25 u, melted the middle of the stack at 5000 K, held it at 3200 K for 4.5 ps, cooled it to 1400 K in 9 ps and then to 100 K, and relaxed it. r²SCAN at 500 eV (PAW, Γ point, dipole correction) then relaxed it for up to 12 steps, towards 0.12 eV/Å. Atoms tagged 0 stayed where the potentials put them, and those tagged 2 moved as one body. The undoped stacks' and crystalline oxides' values were calculated beforehand in the DFT code, with the same PAW files. A threshold shift is the vacuum step of a blank, which is the same stack with a layer of HfO₂, less this stack's.", "check_against_measurements": "This method missed its check: for six elements, differences between mean shifts were 0.32 V off, where 0.25 was allowed and predicting no change gives 0.44. That supports a large change's direction, and not its size. The other quantities are unchecked. Measured with Al alone, in other stacks: +40 mV for each 10¹⁴/cm² (Suarez-Segovia et al., IEEE Electron Device Letters), and +0.12 V for 0.56 nm of its oxide (Zheng et al., IEEE Transactions on Electron Devices, 2022). Measured with Sr alone, in other stacks: the most negative of five caps of unknown dose (Kirsch et al., Applied Physics Letters, 2008), whose shifts were 0.25 to 0.6 V in size (Sivasubramani et al., VLSI Symposium 2007).", "limits": "There is no silicon channel, gate metal or fixed charge, and the layer was put at the interface by hand. The potentials have no explicit long-range electrostatics. PET-MAD's energies favour large dipoles more than r²SCAN's do, so it probably exaggerates differences between layers. The slab's free faces can set its gap. The melt's height is fixed by an assumed volume for each oxide, which the added thickness mostly repeats.", "note": "This is one small glass. Its step scatters from glass to glass by 0.6 to 1.2 V, depending on the layer, so only the mean of many is a prediction. A state's shares are as the DFT code divides it among the atoms, and another division would give other shares.", "zero_of_the_shifts": "The blank only adds HfO₂ to HfO₂, which should shift nothing, yet its vacuum step lies 0.26 ± 0.05 V from that of the stack with no layer, for an unknown cause. So the zero of these shifts is unsure by about that much, and those from the blank were mostly more negative than the measured ones. This layer's mean shift is negative from the blank and positive from the stack with no layer, so the calculation doesn't show which way it moves a threshold.", "threshold_shift_of_all_cells_V": {"mean": -0.218, "standard_error": 0.081, "cells": 128, "mean_from_the_stack_with_no_layer": 0.046}, "r2SCAN": {"vacuum_step_hafnia_less_silica_eV": -0.747, "slab_gap_eV": 4.29, "highest_filled_state_shares": {"O": 0.94, "Si": 0.0, "Hf": 0.06, "Al": 0.0, "Sr": 0.0}, "lowest_empty_state_shares": {"O": 0.62, "Si": 0.06, "Hf": 0.19, "Al": 0.09, "Sr": 0.04}, "threshold_shift_V": -0.605, "largest_force_left_eV_per_angstrom": 0.111, "dopants": {"Al": {"effective_coordination_number": 3.64, "oxygen_bond_angstrom": 1.73, "share_of_its_oxygens_on_Si": 0.24, "share_of_its_oxygens_on_Hf": 0.53}, "Sr": {"effective_coordination_number": 4.92, "oxygen_bond_angstrom": 2.508, "share_of_its_oxygens_on_Si": 0.1, "share_of_its_oxygens_on_Hf": 0.6}}, "Si_O_Si_bridges": 46, "oxygens_on_one_Si": 4, "O_O_bonds": 0}, "structure_from_the_learned_potentials": {"cell_angstrom": [10.5, 10.5, 28.0], "elements": "O O O O Si O O Si O Si O Si O O O O O Si Si O O Si Si Si O Si O O O Si O O O Si Si O O O Si O Si O O Si O Si O O Si O O O O O Si O O O O O O Si O Si Si O O O Si O O Si O O Hf O O O O O Hf O Hf Hf O O O Hf Hf O Hf Hf O O Hf Hf O O O O O O O O O Hf O O Hf Hf O O O O O O O Hf O O O Hf Hf Hf O Hf Hf O O O Hf O O O Hf O O O Hf O Hf O Hf O O O Al O O Al O Sr O Al O O O O Al Al O Sr Al", "tags": "1110101011001110101010100111111101010000011100000000000110011100111100011122121222121121222221111111221212212122121121211121112222122112211121221111111111111111111", "positions_angstrom": [[4.582, 4.27, 11.355], [7.935, 8.287, 9.677], [10.07, 2.296, 11.979], [5.884, 2.443, 5.405], [2.98, 0.996, 11.322], [0.564, 1.267, 5.32], [5.818, 2.04, 12.117], [8.22, 1.629, 8.205], [8.845, 5.991, 9.198], [3.869, 5.394, 10.448], [4.979, 0.571, 7.17], [3.121, 4.092, 7.587], [6.994, 10.149, 11.326], [0.625, 9.031, 9.692], [1.229, 8.176, 12.175], [8.508, 2.124, 5.165], [9.568, 9.706, 11.48], [9.2, 8.319, 5.782], [1.486, 7.956, 8.863], [8.0, 7.351, 5.176], [5.66, 1.043, 9.661], [5.835, 0.018, 8.423], [8.116, 8.986, 11.158], [1.862, 1.843, 8.682], [3.276, 1.653, 5.536], [4.42, 7.761, 8.972], [8.54, 2.067, 9.739], [3.292, 4.811, 9.042], [10.419, 6.09, 11.488], [1.364, 6.539, 12.164], [10.344, 4.047, 9.956], [2.637, 6.008, 11.328], [7.012, 6.582, 7.453], [10.242, 5.641, 9.91], [3.934, 6.487, 6.074], [2.96, 8.225, 9.481], [9.583, 1.3, 7.402], [5.411, 6.386, 5.38], [4.66, 1.943, 6.354], [0.157, 7.94, 5.133], [6.974, 6.236, 5.852], [1.634, 0.146, 11.702], [3.01, 1.634, 9.817], [9.965, 2.528, 10.395], [1.915, 0.639, 7.59], [9.534, 1.0, 5.798], [1.792, 3.168, 7.719], [2.84, 7.321, 5.215], [8.152, 7.243, 8.413], [7.395, 0.229, 8.017], [2.162, 9.77, 5.329], [4.149, 7.168, 7.516], [7.429, 4.682, 5.533], [3.195, 5.057, 6.3], [1.643, 8.293, 5.712], [4.27, 0.02, 11.546], [4.895, 6.6, 10.008], [9.048, 9.944, 5.531], [7.467, 2.858, 7.447], [7.912, 7.968, 12.394], [4.805, 3.709, 13.969], [5.756, 0.671, 11.237], [4.41, 3.12, 7.444], [1.981, 0.748, 5.945], [4.623, 3.108, 12.509], [0.56, 1.655, 9.607], [5.433, 9.01, 8.826], [3.198, 2.224, 12.395], [7.337, 3.072, 5.839], [9.196, 7.953, 7.385], [1.437, 8.235, 7.309], [0.645, 9.407, 11.26], [9.325, 3.544, 16.94], [0.398, 8.81, 19.218], [2.053, 0.529, 22.439], [0.301, 6.928, 22.864], [7.33, 7.714, 15.12], [2.057, 9.776, 20.855], [4.505, 1.088, 15.902], [5.554, 9.783, 20.852], [9.052, 0.53, 22.437], [5.554, 7.256, 21.052], [8.701, 10.166, 18.77], [5.553, 0.533, 22.436], [3.994, 0.622, 18.769], [0.35, 3.358, 19.098], [5.553, 2.006, 21.046], [6.406, 0.584, 15.513], [7.305, 8.37, 21.335], [7.304, 4.487, 22.809], [5.553, 5.782, 22.44], [0.305, 3.115, 21.337], [3.805, 4.486, 22.812], [5.113, 3.615, 16.95], [7.267, 7.765, 17.09], [0.402, 2.19, 17.01], [5.289, 7.476, 13.087], [3.688, 5.842, 18.896], [2.095, 8.554, 17.264], [10.09, 0.881, 18.164], [0.304, 4.485, 22.809], [9.054, 7.251, 21.043], [7.314, 3.854, 19.127], [7.307, 6.93, 22.862], [7.197, 8.528, 19.192], [7.304, 3.12, 21.335], [2.054, 7.248, 21.049], [9.108, 8.756, 17.335], [3.802, 8.368, 21.339], [9.158, 4.626, 18.695], [7.304, 9.737, 22.81], [0.302, 9.735, 22.806], [2.021, 0.818, 17.222], [2.054, 1.998, 21.048], [2.094, 3.37, 17.106], [3.799, 8.579, 19.198], [3.802, 6.928, 22.867], [5.478, 4.636, 18.731], [9.055, 2.001, 21.048], [5.924, 6.321, 17.828], [3.787, 3.323, 19.183], [1.999, 4.734, 18.661], [3.803, 3.119, 21.337], [3.844, 7.226, 17.444], [5.216, 8.65, 17.024], [2.184, 9.864, 18.734], [2.053, 5.779, 22.441], [5.553, 4.534, 20.854], [3.803, 1.678, 22.863], [3.805, 9.737, 22.812], [3.695, 2.118, 17.45], [7.303, 1.68, 22.861], [9.051, 9.779, 20.852], [7.11, 0.737, 19.256], [5.66, 9.934, 18.746], [9.055, 4.528, 20.851], [0.304, 1.676, 22.867], [0.368, 5.909, 18.933], [0.099, 7.459, 17.6], [8.721, 6.288, 17.649], [9.053, 5.781, 22.435], [9.479, 3.926, 14.224], [0.305, 8.365, 21.334], [2.056, 4.527, 20.856], [0.054, 7.291, 15.576], [7.131, 4.816, 15.308], [10.201, 2.499, 13.672], [7.704, 1.97, 15.193], [0.476, 1.648, 14.972], [8.291, 3.568, 15.476], [7.126, 10.117, 17.082], [8.989, 6.279, 13.985], [2.86, 7.912, 14.822], [5.435, 4.506, 15.412], [2.026, 6.064, 16.876], [1.426, 5.93, 13.646], [4.486, 5.999, 15.613], [6.284, 10.021, 13.941], [1.626, 6.69, 15.232], [6.672, 8.367, 13.614], [0.919, 6.443, 9.119], [2.439, 10.307, 15.026], [4.262, 7.085, 14.313]]}, "structure_after_r2SCAN": {"cell_angstrom": [10.5, 10.5, 28.0], "elements": "O O O O Si O O Si O Si O Si O O O O O Si Si O O Si Si Si O Si O O O Si O O O Si Si O O O Si O Si O O Si O Si O O Si O O O O O Si O O O O O O Si O Si Si O O O Si O O Si O O Hf O O O O O Hf O Hf Hf O O O Hf Hf O Hf Hf O O Hf Hf O O O O O O O O O Hf O O Hf Hf O O O O O O O Hf O O O Hf Hf Hf O Hf Hf O O O Hf O O O Hf O O O Hf O Hf O Hf O O O Al O O Al O Sr O Al O O O O Al Al O Sr Al", "tags": "1110101011001110101010100111111101010000011100000000000110011100111100011122121222121121222221111111221212212122121121211121112222122112211121221111111111111111111", "positions_angstrom": [[4.502, 4.251, 11.285], [7.914, 8.304, 9.645], [10.038, 2.346, 11.919], [5.884, 2.443, 5.405], [2.923, 0.952, 11.29], [0.564, 1.267, 5.32], [5.708, 2.071, 12.083], [8.22, 1.629, 8.205], [8.81, 5.977, 9.183], [3.807, 5.41, 10.426], [4.979, 0.571, 7.17], [3.121, 4.092, 7.587], [7.0, 10.251, 11.254], [0.566, 9.056, 9.652], [1.165, 8.129, 12.098], [8.508, 2.124, 5.165], [9.508, 9.629, 11.512], [9.2, 8.319, 5.782], [1.451, 7.972, 8.861], [8.0, 7.351, 5.176], [5.628, 1.068, 9.632], [5.835, 0.018, 8.423], [8.03, 9.011, 11.123], [1.862, 1.843, 8.682], [3.276, 1.653, 5.536], [4.388, 7.773, 8.976], [8.526, 2.084, 9.725], [3.252, 4.845, 9.012], [10.326, 6.047, 11.458], [1.267, 6.496, 12.123], [10.36, 4.044, 9.856], [2.545, 5.972, 11.292], [7.012, 6.582, 7.453], [10.212, 5.63, 9.874], [3.934, 6.487, 6.074], [2.925, 8.243, 9.474], [9.583, 1.3, 7.402], [5.411, 6.386, 5.38], [4.66, 1.943, 6.354], [0.157, 7.94, 5.133], [6.974, 6.236, 5.852], [1.575, 0.106, 11.68], [2.999, 1.62, 9.802], [9.962, 2.549, 10.339], [1.915, 0.639, 7.59], [9.534, 1.0, 5.798], [1.792, 3.168, 7.719], [2.84, 7.321, 5.215], [8.152, 7.243, 8.413], [7.395, 0.229, 8.017], [2.162, 9.77, 5.329], [4.149, 7.168, 7.516], [7.429, 4.682, 5.533], [3.195, 5.057, 6.3], [1.643, 8.293, 5.712], [4.224, -0.004, 11.469], [4.847, 6.61, 10.012], [9.048, 9.944, 5.531], [7.467, 2.858, 7.447], [7.63, 8.004, 12.307], [4.554, 3.74, 13.888], [5.697, 0.696, 11.215], [4.41, 3.12, 7.444], [1.981, 0.748, 5.945], [4.48, 3.108, 12.446], [0.548, 1.642, 9.588], [5.412, 9.014, 8.826], [3.088, 2.19, 12.343], [7.337, 3.072, 5.839], [9.196, 7.953, 7.385], [1.437, 8.235, 7.309], [0.58, 9.378, 11.23], [8.888, 3.637, 16.761], [-0.028, 8.908, 19.019], [1.603, 0.699, 22.232], [-0.149, 7.098, 22.656], [6.905, 7.825, 14.951], [1.607, 9.946, 20.648], [4.093, 1.211, 15.724], [5.104, 9.953, 20.644], [8.602, 0.7, 22.23], [5.104, 7.426, 20.845], [8.269, 10.324, 18.562], [5.103, 0.703, 22.228], [3.565, 0.799, 18.587], [-0.085, 3.51, 18.888], [5.103, 2.176, 20.838], [5.97, 0.669, 15.303], [6.854, 8.54, 21.128], [6.854, 4.658, 22.601], [5.103, 5.952, 22.233], [-0.145, 3.286, 21.13], [3.355, 4.657, 22.604], [4.724, 3.759, 16.798], [6.838, 7.926, 16.913], [0.001, 2.343, 16.939], [4.933, 7.53, 12.901], [3.27, 6.022, 18.742], [1.644, 8.769, 17.043], [9.803, 0.957, 18.112], [-0.147, 4.656, 22.601], [8.604, 7.421, 20.835], [6.873, 4.033, 18.928], [6.856, 7.1, 22.655], [6.766, 8.707, 18.99], [6.854, 3.29, 21.127], [1.603, 7.418, 20.842], [8.692, 8.911, 17.119], [3.352, 8.538, 21.132], [8.713, 4.778, 18.479], [6.854, 9.908, 22.603], [-0.148, 9.905, 22.598], [1.628, 1.005, 17.05], [1.604, 2.169, 20.84], [1.678, 3.544, 16.919], [3.34, 8.758, 18.986], [3.351, 7.098, 22.66], [5.037, 4.813, 18.551], [8.605, 2.172, 20.84], [5.481, 6.502, 17.649], [3.343, 3.498, 18.985], [1.59, 4.91, 18.477], [3.353, 3.289, 21.13], [3.436, 7.42, 17.295], [4.8, 8.838, 16.825], [1.708, 10.047, 18.534], [1.603, 5.949, 22.233], [5.103, 4.704, 20.646], [3.353, 1.849, 22.656], [3.355, 9.907, 22.605], [3.288, 2.285, 17.257], [6.852, 1.85, 22.653], [8.601, 9.949, 20.645], [6.691, 0.926, 19.03], [5.227, 10.131, 18.548], [8.604, 4.698, 20.644], [-0.147, 1.847, 22.659], [-0.078, 6.048, 18.716], [-0.333, 7.607, 17.399], [8.291, 6.437, 17.421], [8.603, 5.952, 22.227], [9.06, 3.995, 14.03], [-0.146, 8.535, 21.127], [1.606, 4.698, 20.648], [-0.282, 7.402, 15.356], [6.78, 4.939, 15.181], [9.924, 2.622, 13.583], [7.26, 2.054, 15.016], [0.095, 1.772, 14.908], [7.878, 3.631, 15.289], [6.722, 10.272, 16.891], [8.588, 6.354, 13.916], [2.551, 8.067, 14.72], [5.086, 4.641, 15.284], [1.654, 6.248, 16.754], [1.355, 5.916, 13.609], [4.095, 6.099, 15.429], [5.902, 10.1, 13.715], [1.319, 6.834, 15.109], [6.304, 8.443, 13.422], [0.878, 6.466, 9.11], [2.0, 10.432, 14.905], [3.9, 7.196, 14.143]]}, "run_times": ["melt and quench of 2 cells with the learned potential PET-MAD, 64 runs (163 atoms): 3,071 to 5,896 s each on 4 vCPUs (AMD EPYC, Intel Xeon).", "r²SCAN relaxation, 128 runs (163 atoms): 116 to 960 s each on 16 vCPUs (AMD EPYC, Intel Xeon).", "HSE06 single point, 4 runs (163 atoms): 497 to 855 s each on 16 vCPUs (AMD EPYC, Intel Xeon)."]}